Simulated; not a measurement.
{"title": "HF breaking the Ge–Ge chain bond of (*Ge)(*GeF)GeF₂, on Ge(110), with one F on each top Ge atom (after 1 F₂)", "sort": "cleavage of a chain bond", "process": "chemical etching, by neutral molecules or atoms in a vacuum, with no ions, light or solvent", "equation": "(*Ge)(*GeF)GeF₂ + HF(g) → (*Ge)GeF₃ + *GeHF", "notation": "A star marks an atom that is bound to the rest of the solid, a dot a dangling bond, and (g) one molecule or atom in the gas.", "surface": "Ge(110), with one F on each top Ge atom. It was made from the H-ended face, with F in place of each H. The surface had already been through (*Ge)(*GeF)₂GeF + F₂(g) → (*Ge)(*GeF)GeF₂ + *GeF₂. Each earlier step gave the lowest such product that a search found, whatever its barrier.", "molecules": ["HF, hydrogen fluoride"], "series": [{"series": "A molecule breaks one of a surface atom's bonds (the proton's relay: none; the surface: Ge(110), with one F on each top Ge atom; the site: 1; the bond: to *GeF (a chain bond); the atom's end groups: F₂; the atom's bonds to the solid: 2; the earlier steps: 1 × F₂)", "what_changes": "the etchant", "here": "HF"}, {"series": "A molecule breaks one of a surface atom's bonds (the etchant: HF; the proton's relay: none; the surface: Ge(110), with one F on each top Ge atom; the site: 1; the atom's end groups: F₂; the atom's bonds to the solid: 2; the earlier steps: 1 × F₂; the kind of bond: one to the solid)", "what_changes": "the bond", "here": "to *GeF (a chain bond)"}, {"series": "A molecule breaks one of a surface atom's bonds (the etchant: HF; the proton's relay: none; the atom's end groups: F₂; the atom's bonds to the solid: 2; the earlier steps: 1 × F₂; the kind of bond: one to the solid)", "what_changes": "the surface and its site, and where an atom has unlike bonds the one that breaks", "here": "Ge(110), with one F on each top Ge atom; site 1; (*Ge)(*GeF)GeF₂; bond to *GeF (a chain bond)"}, {"series": "A molecule breaks one of a surface atom's bonds (the etchant: HF; the proton's relay: none; the surface: Ge(110), with one F on each top Ge atom; the site: 1; the atom's end groups at first: F; the kind of bond: one to the solid; the earlier steps' gas: F₂)", "what_changes": "the number of earlier steps on that atom, and where an atom has unlike bonds the one that breaks", "here": "1, (*Ge)(*GeF)GeF₂, bond to *GeF (a chain bond)"}], "method": {"slab": "The slab was cut from the bulk crystal, with 5 atomic layers and an H-capped back. The lowest layer and its H are held. For this record DFT relaxed all but the 24 held atoms of the slab's 86 (Ge₆₀H₁₂F₁₄), in a periodic cell of 12.00 by 11.31 Å at 90° (1.36 nm²) that is 27.5 Å high. The cell's sides and the held atoms' places were set beforehand, with our DFT code, another plane-wave PAW code.", "dft": "Plane-wave PAW DFT in VASP 6.6.1, with a cutoff of 500 eV, a 2×2 mesh of k-points shifted from Γ by 0.5 and 0.5 of a step, Gaussian smearing of 0.01 eV and a dipole correction. Each gas is one molecule in a box, at the same cutoff. The PAW datasets are VASP's F_GW_new, Ge_GW, Ge_d and H_GW, whose projectors are applied in real space on slabs. Of an element's two, the one with the d shell as valence is for its atoms in the bonds that the search named, those that leave, those bound to N, O or F before the step, and a gas's. Structures were converged on r²SCAN+rVV10's own forces, to 0.045 eV/Å unless a doubt says otherwise, by our optimiser, in which a learned potential only chooses the next point. Each energy is then a single point from a fresh start, with its total moment held at a whole number. Where a closed shell on a slab had orbitals that polarise easily, or a narrow gap, a start with opposed moments was tried too, and a triplet if that won, if the gap was narrow or, in r²SCAN+rVV10, if one atom had filled and empty levels close together. A molecule with a small gap was tried at other total moments. Other methods began from r²SCAN+rVV10's moments, and on a slab kept an open shell's total. The lowest state is given, and that search can miss a lower one. The values in HSE06-D3(BJ), rev-vdW-DF2 and RPBE are such single points on r²SCAN+rVV10's structures, and not those methods' own minima or saddles. RPBE has no dispersion term, so can put a state that dispersion binds, as it does a large adsorbed molecule, far too high. Short launches in RPBE start each run, seed its spins, and print the charges of r²SCAN+rVV10's orbitals, which they then hold still. Their energies and forces, of which VASP can warn, aren't used. HSE06's exact exchange is on VASP's coarser grid (PRECFOCK = Fast), which by an estimate puts about 1% of such cases off by 0.02 to 0.05 eV, or over 10% of a small value.", "search": "Paths were searched with the potential PET-MAD (PET-MAD-S 1.6, learned from r²SCAN without spin), with D3(BJ) added. From 1 choice of reacting atoms it relaxed 125 poses with the bonds half made, tried to climb from 7 of them to saddles, and drove the bonds from 26 other starts, and found 1 path. 2 of the lowest paths were then tried in DFT. The record gives one that runs downhill from the gas if there is one, and otherwise the lowest, preferring those without side reactions. Each saddle has a negative curvature in DFT, and was followed down on both sides. A lower path, or another reaction altogether, may exist. Any barrier between the gas and the path's start wasn't searched for in DFT. Beside those counts, a second search from 21 new starts, with another learned potential, offered DFT one further path. The path that is given came from it. The lowest product was also sought by a second search, from new starts.", "clusters": "A value “on a cluster” is the slab's in HSE06-D3(BJ), plus the named method's less HSE06-D3(BJ)'s on H13F5Ge6, which is cut from each structure around the reacting atoms, with H on its 12 cut bonds. A gas is its own cluster. Those runs are PySCF's, all-electron and scalar-relativistic (X2C), with density fitting and no counterpoise correction. The functionals are in x2c-TZVPPall with added diffuse functions, and the VV10 and rVV10 terms are evaluated on densities that were converged without them. Whatever the cluster leaves out, such as most of a molecule's binding by dispersion, stays the hybrid's. As a test of the cut, the change from r²SCAN+rVV10 to HSE06-D3(BJ) in the barrier differs by 0.09 eV between cluster and slab, or 6% of that value. In six steps of deposition, ωB97M-V's values on a cluster lay a mean 0.07 eV (6%) from its values on the whole slab in our DFT code, mostly binding more, and 0.19 eV (25%) for one adsorption.", "zero_point_terms": "They are harmonic, from the vibrations of 10 atoms at and around the reacting bonds, with all the others held. DFT's are from central differences of 0.03 Å, which soften the turning of an X–H, so that a free H₂'s or HF's reads up to about 200i cm⁻¹. "}, "known_errors": ["Where 17 saddles from the same search were set against experiments, mostly for small molecules on silicon and metals, r²SCAN+rVV10's energy from the gas was off by 0.38 eV on average (70% of their mean size), and too low in 16. Against seven measured activation energies of eliminations from silanes, halodisilanes and germanes in the gas, r²SCAN+rVV10 with zero-point terms was off by 0.18 eV on average (8%), and missed our mark on the changes between like reactions (0.28 eV off, or about 100% of their mean size). On those molecules ωB97M-V (7%) and CCSD(T) (5%) met our marks. The highest step of one atom's removal didn't predict the measured activation energies of eight whole etches of Si and SiO₂, and missed our mark. Three of those, all by halogens or their atoms, had a stage for which no path to a stable product was found, and the other five were off by 0.8 eV on average (about 80%). These checks, and any counts of repeated searches, are from calculations in our DFT code, another code. The quickest 26 of 28 steps that were searched afresh in both codes had the same sort of outcome, though in one a search found only a part of the path. Their r²SCAN+rVV10 barriers and other energies differed by a mean 0.018 eV (under 2%), and by at most 0.05 eV but for two reaction energies (0.13 and 0.28 eV), whose searches probably found different products. The other 2 weren't compared.", "In a random 44 steps with a whole barrier, a harder search from another seed moved that by a mean 0.04 eV (3%), and lowered no highest saddle by over 0.05 eV, but in two it found only a barrier 0.3 or 0.5 eV (5 or 48%) higher. Of eight with a partial or stray path, it lowered one by 1.05 eV (75% of those barriers' mean). Of 11 with no barrier, it gave a saddle in one. ", "Energies are electronic ones, extrapolated to no smearing, with no zero-point, thermal or entropy terms and no spin–orbit coupling. They hold for this slab and coverage, and the slab's size wasn't varied for this case.", "A surface that earlier steps prepared may not be in its lowest form. ", "An earlier step can leave the site far uphill, by up to 4 eV on diamond and SiC and about 1 eV on H-ended (110) faces of Si and Ge. The next step can relieve that strain, which may then be half or more of its reaction energy."], "reacting_bonds": {"mechanism_searched": "The reacting Ge atom gains F, and the Ge atom from which it parts gains H.", "site_and_mechanism": "directly", "bonds_to_form": ["Ge49–F87", "Ge57–H88"], "bonds_to_break": ["F87–H88", "Ge49–Ge57"]}, "outcome": "One saddle was found on the path.", "values": [{"quantity": "barrier", "definition": "The energy of the saddle less that of the adsorbed complex. The path itself starts 0.12 eV above the latter, and no barrier between those two was calculated.", "eV": {"r²SCAN+rVV10": 1.42, "HSE06-D3(BJ)": 1.59, "rev-vdW-DF2": 1.13, "RPBE": 1.46, "ωB97M-V on a cluster": 1.62}, "agreement": "The slab's 3 methods with dispersion span 0.46 eV, or 32% of r²SCAN+rVV10's value.", "zero_point_term_to_add_eV": {"r²SCAN+rVV10": -0.08}}, {"quantity": "saddle's energy from the gas", "definition": "The energy of the saddle less that of the reactants apart. It's negative where the saddle lies below the gas's level.", "eV": {"r²SCAN+rVV10": 0.95, "HSE06-D3(BJ)": 1.25, "rev-vdW-DF2": 0.75, "RPBE": 1.39, "ωB97M-V on a cluster": 1.22}, "agreement": "The slab's 3 methods with dispersion agree on the sign, and span 0.50 eV, or 53% of r²SCAN+rVV10's value. RPBE, without dispersion, has the same sign as r²SCAN+rVV10.", "zero_point_term_to_add_eV": {"r²SCAN+rVV10": -0.01}}, {"quantity": "reverse barrier", "definition": "The energy of the saddle less that of the path's end.", "eV": {"r²SCAN+rVV10": 1.46, "HSE06-D3(BJ)": 1.48, "rev-vdW-DF2": 1.02, "RPBE": 0.97, "ωB97M-V on a cluster": 1.7}, "agreement": "The slab's 3 methods with dispersion span 0.46 eV, or 32% of r²SCAN+rVV10's value.", "zero_point_term_to_add_eV": {"r²SCAN+rVV10": -0.04}}, {"quantity": "adsorption energy", "definition": "The energy of the adsorbed complex less that of the reactants apart. It's negative where the gas binds, before it reacts. Only places near the reacting sites were searched.", "eV": {"r²SCAN+rVV10": -0.47, "HSE06-D3(BJ)": -0.34, "rev-vdW-DF2": -0.38, "RPBE": -0.07, "ωB97M-V on a cluster": -0.4}, "agreement": "The slab's 3 methods with dispersion agree on the sign, and span 0.13 eV, or 28% of r²SCAN+rVV10's value. RPBE, without dispersion, has the same sign as r²SCAN+rVV10.", "zero_point_term_to_add_eV": {"r²SCAN+rVV10": 0.07}}, {"quantity": "reaction energy", "definition": "The energy of the path's end less that of the reactants apart. It's negative where the step releases energy. The product is the minimum in which this path ends, and may not be the lowest.", "eV": {"r²SCAN+rVV10": -0.51, "HSE06-D3(BJ)": -0.23, "rev-vdW-DF2": -0.27, "RPBE": 0.41, "ωB97M-V on a cluster": -0.48}, "agreement": "The slab's 3 methods with dispersion agree on the sign, and span 0.28 eV, or 55% of r²SCAN+rVV10's value. RPBE, without dispersion, has the opposite sign to r²SCAN+rVV10.", "zero_point_term_to_add_eV": {"r²SCAN+rVV10": 0.04}}], "rate_constants": {"about": "log₁₀ of rates in s⁻¹ over one saddle at one site, by harmonic transition-state theory. Each takes its method's energies, and r²SCAN+rVV10's quantum vibrations of the atoms that the zero-point terms cover, with those under 50 cm⁻¹ raised to that. The spread is that of the methods with dispersion. It isn't the whole error, since tunnelling, other paths, anharmonic motion and the other atoms' entropy are left out. None is given where a barrier is too low for the theory, or from a molecule that the method binds by under 3kT. They haven't been checked against measurements, and aren't rates of growth or etching.", "tables": [{"of": "From the gas over the saddle. It's for a free site and an ideal gas at 1 Torr, and holds while adsorbed molecules mostly desorb again. None is given where they would mostly fill the site.", "rates": [{"celsius": 25, "log10_per_second": {"r²SCAN+rVV10": -12.5, "HSE06-D3(BJ)": -17.6, "rev-vdW-DF2": -9.1, "RPBE": -19.8, "ωB97M-V on a cluster": -17.0}, "spread_in_decades": 8.5}, {"celsius": 250, "log10_per_second": {"r²SCAN+rVV10": -5.7, "HSE06-D3(BJ)": -8.6, "rev-vdW-DF2": -3.8, "RPBE": -9.9, "ωB97M-V on a cluster": -8.3}, "spread_in_decades": 4.8}, {"celsius": 600, "log10_per_second": {"r²SCAN+rVV10": -2.0, "HSE06-D3(BJ)": -3.8, "rev-vdW-DF2": -0.9, "RPBE": -4.5, "ωB97M-V on a cluster": -3.6}, "spread_in_decades": 2.9}]}, {"of": "From the adsorbed complex over the saddle. The molecule can desorb instead, so this doesn't rank gases by how readily they react.", "rates": [{"celsius": 25, "log10_per_second": {"r²SCAN+rVV10": -9.9, "HSE06-D3(BJ)": -12.7, "rev-vdW-DF2": -4.9, "RPBE": null, "ωB97M-V on a cluster": -13.1}, "spread_in_decades": 8.2}, {"celsius": 250, "log10_per_second": {"r²SCAN+rVV10": -0.1, "HSE06-D3(BJ)": -1.7, "rev-vdW-DF2": 2.7, "RPBE": null, "ωB97M-V on a cluster": -1.9}, "spread_in_decades": 4.6}, {"celsius": 600, "log10_per_second": {"r²SCAN+rVV10": 5.1, "HSE06-D3(BJ)": 4.2, "rev-vdW-DF2": 6.8, "RPBE": null, "ωB97M-V on a cluster": 4.0}, "spread_in_decades": 2.8}]}, {"of": "Backwards from the path's end over the saddle.", "rates": [{"celsius": 25, "log10_per_second": {"r²SCAN+rVV10": -10.3, "HSE06-D3(BJ)": -10.6, "rev-vdW-DF2": -2.8, "RPBE": -2.0, "ωB97M-V on a cluster": -14.3}, "spread_in_decades": 11.5}, {"celsius": 250, "log10_per_second": {"r²SCAN+rVV10": 0.3, "HSE06-D3(BJ)": 0.2, "rev-vdW-DF2": 4.6, "RPBE": 5.1, "ωB97M-V on a cluster": -2.0}, "spread_in_decades": 6.6}, {"celsius": 600, "log10_per_second": {"r²SCAN+rVV10": 6.0, "HSE06-D3(BJ)": 5.9, "rev-vdW-DF2": 8.5, "RPBE": 8.8, "ωB97M-V on a cluster": 4.6}, "spread_in_decades": 3.9}]}]}, "notes": ["A separate search over sites and conformers found no product of this equation alone that lies more than 0.05 eV below this path's."], "states": {"about": "All of these are r²SCAN+rVV10's, unless a key names another method. An atom's number is its place in the cell, and a bonded neighbour is any atom within about 1.3 times the sum of the covalent radii, which at a saddle can be a mere contact. Energies count from the surface before the step, with any arriving gas far away. An imaginary wavenumber is from DFT's curvature along a direction that the optimiser's model gave, so its size is roughly a lower limit. Stiff vibrations are the harmonic ones above 1300 cm⁻¹, of the atoms around the reacting bonds alone. A slab's gap and edges are those of the whole thin slab at its k-points, surface states and underside included, so they aren't the material's own. Those points omit Γ, so they can overstate even the slab's gap, and serve only to compare states. Where a molecule has no bound empty level, its LUMO is a state of its box. The dipole is the whole cell's, and is positive where its positive end is on top. Bader's charges are left out where their basins were doubtful, and on a slab with covalent bonds between like atoms, where their signs can mislead. Hirshfeld's are on another scale, and are usually several times smaller. ", "in_order": [{"state": "the surface before the step", "is": "a minimum", "lengths_Å": {"Ge49–Ge57": 2.45}, "bonded_neighbours_Å": {"Ge49": "F73 1.74, F85 1.75, Ge45 2.43, Ge57 2.45", "Ge57": "F81 1.73, Ge51 2.45, Ge49 2.45, Ge40 2.46"}, "hirshfeld_charges_e": {"Ge49": 0.35, "Ge57": 0.23}, "gap_eV": {"r²SCAN+rVV10": 2.0, "HSE06-D3(BJ)": 2.37}, "band_edges_from_the_vacuum_eV": {"r²SCAN+rVV10": {"highest_filled": -7.65, "lowest_empty": -5.65}, "HSE06-D3(BJ)": {"highest_filled": -7.92, "lowest_empty": -5.55}}, "dipole_e_Å": -2.03}, {"state": "the arriving gas", "is": "a molecule of HF", "lengths_Å": {"F87–H88": 0.92}, "stiff_vibrations_per_cm": [4055], "bonded_neighbours_Å": {"F87": "H88 0.92", "H88": "F87 0.92"}, "hirshfeld_charges_e": {"F87": -0.22, "H88": 0.22}, "homo_lumo_gap_eV": {"r²SCAN+rVV10": 9.72, "HSE06-D3(BJ)": 10.73}}, {"state": "the adsorbed complex", "is": "a minimum off the path, the lowest that was found with the gas whole, which may lie at another site", "energy_eV": -0.47, "lengths_Å": {"F87–H88": 0.94, "H88–F75": 1.81, "F87–Ge57": 2.78}, "stiff_vibrations_per_cm": [3719], "bonded_neighbours_Å": {"Ge57": "F81 1.73, Ge51 2.45, Ge49 2.45, Ge40 2.47", "F75": "Ge51 1.77", "F87": "H88 0.94", "H88": "F87 0.94"}, "hirshfeld_charges_e": {"Ge57": 0.23, "F75": -0.18, "F87": -0.17, "H88": 0.17}, "gap_eV": {"r²SCAN+rVV10": 2.0, "HSE06-D3(BJ)": 2.37}, "dipole_e_Å": -1.99}, {"state": "the path's start", "is": "a minimum", "energy_eV": -0.35, "lengths_Å": {"Ge49–F87": 2.73, "Ge57–H88": 2.79, "F87–H88": 0.93, "Ge49–Ge57": 2.46}}, {"state": "the saddle", "is": "a saddle", "energy_eV": 0.95, "lengths_Å": {"Ge49–F87": 2.02, "Ge57–H88": 2.09, "F87–H88": 1.01, "Ge49–Ge57": 3.35}, "angles_deg": {"H88–F87–Ge49": 97, "Ge57–Ge49–F87": 63, "F87–H88–Ge57": 152, "Ge49–Ge57–H88": 44}, "stiff_vibrations_per_cm": [2330], "bonded_neighbours_Å": {"Ge49": "F85 1.74, F73 1.75, F87 2.02, Ge45 2.62", "Ge57": "F81 1.79, Ge40 2.48, Ge51 2.48", "F87": "H88 1.01, Ge49 2.02", "H88": "F87 1.01"}, "hirshfeld_charges_e": {"Ge49": 0.45, "Ge57": 0.16, "F87": -0.06, "H88": 0.12}, "gap_eV": {"r²SCAN+rVV10": 1.17, "HSE06-D3(BJ)": 1.55}, "dipole_e_Å": -1.79}, {"state": "the path's end", "is": "a minimum", "energy_eV": -0.51, "lengths_Å": {"Ge49–F87": 1.73, "Ge57–H88": 1.52, "F87–H88": 2.56, "Ge49–Ge57": 3.81}, "stiff_vibrations_per_cm": [2179], "bonded_neighbours_Å": {"Ge49": "F87 1.73, F85 1.73, F73 1.76, F86 2.29, Ge45 2.43", "Ge57": "H88 1.52, F81 1.78, Ge51 2.44, Ge40 2.45", "F87": "Ge49 1.73", "H88": "Ge57 1.52"}, "hirshfeld_charges_e": {"Ge49": 0.48, "Ge57": 0.27, "F87": -0.18, "H88": -0.01}, "gap_eV": {"r²SCAN+rVV10": 2.0, "HSE06-D3(BJ)": 2.37}, "dipole_e_Å": -1.92}]}, "structures": {"about": "Positions in Å of the reacting groups and the atoms that hold them, with the vacuum along +z. The minima and saddles are r²SCAN+rVV10's. The slab is periodic in its plane, so two bonded atoms may be printed a cell apart.", "the path's start": "Ge40 7.91 4.17 13.30; Ge45 6.09 -0.14 13.23; Ge49 6.32 0.86 15.44; Ge51 10.04 1.44 15.24; Ge57 7.96 2.69 15.31; F73 6.86 -0.56 16.30; F81 7.88 3.77 16.70; F85 4.75 0.99 16.21; F86 5.19 2.39 14.17; F87 6.80 1.78 17.97; H88 7.03 2.69 17.94", "the saddle": "Ge40 7.90 4.16 13.30; Ge45 6.13 -0.21 13.19; Ge49 6.05 0.25 15.76; Ge51 9.79 1.56 15.16; Ge57 7.85 3.06 15.52; F73 6.07 -1.36 16.44; F81 8.75 4.45 16.19; F85 4.43 0.65 16.26; F86 5.14 2.09 14.26; F87 6.72 1.06 17.48; H88 7.03 1.94 17.08", "the path's end": "Ge40 7.96 4.26 13.27; Ge45 6.00 -0.21 13.16; Ge49 5.93 0.29 15.53; Ge51 9.97 1.45 15.28; Ge57 8.33 3.25 15.47; F73 5.98 -1.37 16.12; F81 9.59 4.44 15.88; F85 4.62 0.83 16.52; F86 5.58 2.44 14.82; F87 7.33 0.89 16.34; H88 7.32 3.44 16.59"}, "run_times": ["search for the lowest product with the learned potential PET-MAD and D3(BJ), 2 runs (86 to 88 atoms): 151 to 379 s each on 16 vCPUs (AMD EPYC).", "relaxations with the learned potential PET-MAD and D3(BJ) (86 atoms): 200 s on 8 vCPUs (AMD EPYC).", "search for the step's paths with the learned potential PET-MAD and D3(BJ) (88 atoms): 5,059 s on 16 vCPUs (AMD EPYC).", "starts for a second search with the learned potential PET-MAD and D3(BJ) (88 atoms): 190 s on 8 vCPUs (AMD EPYC).", "searches for saddles and their ends with a learned potential, and not DFT (88 atoms): 108 s on one shared H100.", "single points on a second search's paths with the learned potential PET-MAD and D3(BJ) (88 atoms): 30 s on 4 vCPUs (Intel Xeon).", "first guesses at the step's saddles with the learned potential PET-MAD and D3(BJ) (88 atoms): 306 s on 16 vCPUs (AMD EPYC).", "relaxations with a learned potential, and not DFT (88 atoms): 41 s on one shared H100.", "checks of the proposed structures with the learned potential PET-MAD and D3(BJ) (88 atoms): 16 s on 8 vCPUs (Intel Xeon).", "single points of a molecule or a capped cluster in HSE06-D3(BJ), ωB97M-V, r²SCAN+rVV10, in a triple-zeta basis, in PySCF, 4 runs (22 to 24 atoms): 198 to 353 s each on 16 vCPUs (Intel Xeon).", "single points of a molecule or a capped cluster in HSE06-D3(BJ), ωB97M-V, r²SCAN+rVV10, in a triple-zeta basis, in PySCF (2 atoms): 10 s on 8 vCPUs (AMD EPYC)."]}